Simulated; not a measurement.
{"formula": "MgZnO2", "space_group": "Pmc2_1", "property": "point defect", "of": {"defect": "Tm on Zn's site"}, "method": {"name": "r²SCAN supercell at one k-point, searched from several starting structures in PBEsol, corrected for its size, and set against HSE06's band edges, with the energies of the states that are stable or nearly so from a larger supercell of 160 atoms, with the 4f electrons of Tm held in the core, as many as Tm³⁺ has", "program": "VASP 6.6.1, with our DFT code for the band edges and the permittivity, and pydefect 0.10.1 for the correction", "known_error": "This sort of defect wasn't checked systematically, but donors' levels deeper than 0.1 eV were 0.4 eV from measured ones on average, and anion vacancies' 0.6 eV; any level at which the 4f shell of Tm gains or loses an electron is missing, and so is any charge that needs one; formation energies were 0.5 eV off for Schottky and Frenkel pairs, nearly all in halides, and a like calculation of neutral oxygen vacancies was 0.8 eV off; those tests had no larger supercell."}, "notes": ["Charges from +1 to −1 were calculated, in a supercell of 64 atoms whose images lie 10.0 Å apart. There, at one mean-value k-point, away from Γ, VASP relaxed ten defect structures with PBEsol, and then, with r²SCAN, the best at each charge that the defect held. A relaxation stops, often at its first step in the second functional, once it is predicted to gain under 4 meV more in the first or 8 meV in the second, and that gain is counted. One that runs out of steps may have up to 50 meV left. The size correction (after Kumagai and Oba) uses a static permittivity of 6.5 to 7.7 by axis.", "The 4f electrons of Tm are held in the core, so any band edge, level or trapping that they would bring is left out.", "A DX centre isn't ruled out, since the search has missed that deep state of charge −1 in other such donors. Only the nearest neighbours are listed, so longer bonds may be left out. HSE06 often makes so wide a gap too narrow, by a few tenths of an eV or, in the widest, by over 2 eV, so levels may lie further from one edge or both than is given, and one just inside the true gap may be missed. The edges' error also passes into the formation energies of charged states, and of those with a shallow or localised carrier.", "The remaining notes are on the crystal's structure and ground state.", "The gap in r²SCAN is typically 20 to 30% too narrow, by our tests."], "caution": "Some of these results are doubtful; see the notes after them.", "structure": {"cell": {"a": 3.265, "b": 5.614, "c": 5.153}, "sites": [["Mg", "2a", 0, 0.1706, 0], ["Zn", "2b", 0.5, 0.3329, 0.5002], ["O", "2a", 0, 0.1638, 0.6163], ["O", "2b", 0.5, 0.3324, 0.1146]], "relaxed_in": "r²SCAN", "starting_structure": "an ordered model of a disordered alloy, made by putting other elements into a structure from the Materials Project or the Crystallography Open Database and relaxing it with the learned potential PET-OMat"}, "values": {"host_band_gap_eV": 3.86, "stable_charges": [1, 0], "transition_levels": [{"charges": "+1/0", "above_valence_band_eV": 3.77, "below_conduction_band_eV": 0.08, "kind": "shallow donor"}], "formation_energy_with_fermi_level_at_valence_band_top_eV": {"+1": -1.91, "0": 1.86}, "formation_energy_with_fermi_level_in_mid_gap_eV": 0.02, "growth_for_these_energies": {"favours_the_defect": "most", "chemical_potentials_from_elements_at_0_K_eV": {"Tm": -5.13, "Zn": 0.0}, "in_equilibrium_with": ["the phases into which the crystal would decompose, in its place", "elemental Zn", "solid MgO from the Materials Project", "solid Tm₂O₃ from the Materials Project"]}}, "ground_state": {"method": "r²SCAN", "program": "our DFT code", "energy_above_hull_meV_per_atom": 51, "magnetic_order": "none"}, "notes_on_the_results": {"notes": ["Aligned by the mean electrostatic potential, HSE06's valence-band top lies 0.91 eV below r²SCAN's, and its conduction-band bottom 0.29 eV above r²SCAN's, whose gap is 2.66 eV with the supercell's settings. Unless it is said below, a deep level stays put while those edges move, so its depth changes by that edge's shift.", "With r²SCAN, VASP also relaxed the states that are stable or nearly so in a larger supercell, of 160 atoms whose images lie 13.1 Å apart, and corrected them likewise. That changed their energies by −0.01 eV at +1. The results include those changes, while the structures and any other state's energy are the first cell's. Counting from the valence-band top, the first cell alone gave (+1/0) shallow, about 0.084 eV from the conduction-band bottom by a hydrogen-like model.", "The level (+1/0) is shallow: no deeper state of its electron was found by a search that began in PBEsol, and a hydrogen-like model with a calculated band mass of 0.3 free-electron masses binds it by roughly 0.084 eV.", "At a charge of +1, it has 4 O at 2.08 to 2.12 Å, where Zn had 4 O at 1.98 Å.", "These energies put the crystal 51 meV per atom above its competing phases of other formulas, so it is taken as level with them, which narrows the chemical potentials' range or fixes them.", "O₂ is taken as no richer than at 1000 K and 1 bar, and all else is at 0 K. With the Fermi level less than 1.91 eV above the valence-band top its energy is below zero, so it would form until it had pushed the Fermi level back. No growth is in equilibrium with so unstable a crystal. Its own atoms' chemical potentials are on average 0.05 eV higher than those that are used, and one element's may be several times that, which would shift the formation energies, but not the levels.", "Another form of this crystal is 1 meV per atom lower, so this one may be unstable to a distortion that this supercell can't hold."]}, "run_times": {"this_property": ["Our DFT code, r²SCAN single point (8 atoms, 90 k-points): 12 s on 4 vCPUs (Intel Xeon).", "Our DFT code, HSE06 single point with band energies (8 atoms, 108 k-points, bands at 4 k-points): 38 s on 16 vCPUs (AMD EPYC).", "Our DFT code, r²SCAN single point with band energies (8 atoms, 250 k-points, bands at 4 k-points): 14 s on 4 vCPUs (Intel Xeon).", "Our DFT code, r²SCAN DFPT Γ-point phonons, permittivity and Born charges with their ground state (8 atoms, 160 k-points, further k-points of its own for the field's response): 16 s on 16 vCPUs (AMD EPYC).", "pydefect, finite-size charge corrections, 10 runs: 2 to 3 s each on 4 vCPUs (AMD EPYC), summing to 24 s.", "Its runs, timed or not, include those on the perfect crystal, and any on an element, but not those behind its hull of competing phases."]}}